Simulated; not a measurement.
{"subject": "Diffusion of Al in place of Si, with one Si vacancy, along the coincidence interface of tetragonal MoSi2(110) with O-terminated α-quartz SiO2(0001)", "series": ["Vacancies, alone or with a guest, diffusing along the coincidence interface of tetragonal MoSi2(110) with O-terminated α-quartz SiO2(0001), in which the moving element changes", "Diffusion of Al in place of Si, with one Si vacancy, along interfaces of MoSi2 (C11b), in which the liner or cap changes"], "method": "Plane-wave PAW r²SCAN, at a cutoff of 540 eV, with no spin–orbit coupling, zero-point energy, tunnelling or entropy. The periodic cell has 260 sites and one defect, 13.6 Å from its images. Its size is fixed, as are the atoms at its second interface, 11.6 Å away. The perfect crystal's cell has 81 sites, and meshes that are about as dense. The perfect crystal's lowest form was also relaxed in r²SCAN in a cell of 432 sites. That changes its lowest energy by -0.74 eV in r²SCAN, -0.63 eV in PBEsol and -0.62 eV in RPBE, and the segregation energies count from there. The perfect crystal's barriers are still the smaller cell's. A learned potential proposed the defect's forms and the hops between them, some of several atoms at once, from 4.5 Å into the MoSi2, where heights are negative, to 1.0 Å beyond the interface. Any Si site of the SiO2 in that zone counted as the wire's do. The guest wasn't tried on the other sites of the SiO2 or inside that, where it may lie lower. An optimiser of ours then relaxed on r²SCAN's forces the forms that might be lowest, and the forms and saddles of the lowest routes, aiming at 0.03 eV/Å, on 2 k-points and with a Gaussian smearing of 0.25 eV. Those runs had no spin. It passed by those of the host's hops that the potential, corrected by the case's DFT results, put about 0.3 eV or more under their route's top. For some lesser hop it found only a path that stays under the route's top, and no saddle. Hops in which atoms pass from site to site in a ring round the cell, or that take an antisite about half its width from the rest of the defect, were left out. Each relaxed hop was traced from end to end, in steps that move no atom by more than about 1 Å, so a short one may have no points but its ends and its top. No frequencies were calculated. Each energy is a single point on 16 k-points, with a search for lower electronic states, extrapolated from a smearing of 0.15 eV. There the program solves a few k-points and interpolates to the rest, and the search's trials take a coarser mesh. The other methods are such single points on r²SCAN's deciding structures, on 16 k-points, scaled to their own volume of MoSi2: PBEsol (510 eV, lengths × 0.9978) and RPBE (510 eV, lengths × 1.0101). Lengths, charges and moments are r²SCAN's. A route is a chain of hops that carries Al on without end, at least partly along the named direction, and its migration barrier is its highest point over that defect's lowest form. A guest and its vacancy or extra atom travel together, within about half the cell's width, so routes on which they part are left out. Of the host's atoms only Si was sent from site to site, so forms and routes with antisites weren't sought, though any that turned up count. They could raise or lower the barrier. Each migration barrier counts from the lowest state in its own cell, so where the interface binds the mover it can have a higher one than the crystal and still carry more.", "known_errors": "In random cases without a gap, a second search, twice as hard and on another potential, changed the easiest direction's value by 0.03 eV on average (2% of the mean value), and by over 0.1 eV in 4 of 32, and the other direction's by 0.02 eV on average (1% of the mean value), and by over 0.1 eV in 3 of 32. In tests, mostly of metals' grain boundaries, a new search in a cell of about twice the area changed the easiest direction's value by 0.15 eV on average (8% of the mean value), and by over 0.1 eV in 7 of 12, and the other direction's by 0.13 eV on average (6% of the mean value), and by over 0.1 eV in 3 of 11. One ordered boundary or interface at 0 K isn't a real one, which is more disordered and has many routes. In MoSi2 and WSi2 a defect's energy can converge slowly with the cell's size. So a weak binding's sign may differ at a lower coverage. ", "lab_check": "This sort missed its lab check, of activation energies along wires' interfaces. Differences between liners or caps were off by 0.39 eV, or 128% of their measured size. Real liners and caps are often amorphous, and ours are crystals.", "clean_interface": {"method": "r²SCAN", "surface_cells_of_wire_and_partner": [9, 7], "angle_between_their_shortest_lattice_vectors_deg": 19.0, "wire_strain_percent": 0, "partner_principal_strains_percent": [4.4, 4.0], "wire_thickness_A": 11.6, "partner_thickness_A": 11.3, "wire_atoms_in_a_full_layer": 27, "wire_atoms_added_at_the_interface": 6, "wires_outer_layers": [{"atoms": 6, "spacing_from_the_partners_first_layer_A": 0.84}, {"atoms": 27, "spacing_from_the_partners_first_layer_A": 2.99}], "pairs_across_the_interface": {"Mo-O": {"shortest_A": 1.95, "within_2.64_A": {"pairs_per_nm2": 2.5, "mean_A": 2.26}}, "Mo-Si": {"shortest_A": 3.43}, "Si-O": {"shortest_A": 1.62, "within_2.12_A": {"pairs_per_nm2": 7.5, "mean_A": 1.64}}, "Si-Si": {"shortest_A": 2.95}}, "work_of_parting_one_layer_within_the_wire_J_m2": 3.98, "partner": "Every layer of it has distorted, by 0.36 to 0.96 Å.", "found_by": "learned potentials' searches over translations and the number of the wire's formula units, with the lowest forms relaxed in r²SCAN. The orientation and termination were chosen, and the interface was kept sharp.", "antisites": "The clean interface already has Mo on a site of the crystal's Si (1.3 Å from the plane). Sites here are named by their atoms in the clean cell. So a guest or vacancy in such an atom's place is really on the other sublattice, and its binding includes that antisite's removal, while the other element in its place restores the crystal's order."}, "doubts": ["Some of these results are doubtful; see the notes after them."], "in_the_perfect_crystal": [{"defect": "Al in place of Si, with one Si vacancy", "searched": {"PET-MAD": {"starts": 42, "forms": 11, "paths": 26}, "r²SCAN": {"forms": 10, "paths": 2, "further_tops_looked_at": 1}}, "forms": [{"form": "A", "Al": {"neighbours_A": {"Si": [2.56, 2.56, 2.64, 2.72, 2.95, 2.96, 3.31, 3.31], "Mo": [2.6, 2.63, 2.7, 2.7, 2.83]}, "next_atom_beyond_those_A": 4.04, "Voronoi_volume_A3": 15.2, "from_the_nearest_Si_site_A": 0.2, "Bader_charge_e": 1.85}, "emptiest_Si_site_before_it_was_emptied": {"neighbours_A": {"Si": [2.58, 2.63, 2.63, 2.63, 2.63, 3.2, 3.2, 3.2, 3.2], "Mo": [2.6, 2.6, 2.6, 2.6, 2.62]}, "next_atom_beyond_those_A": 4.11, "Voronoi_volume_A3": 13.4}, "nearest_atom_to_that_site_now_A": 2.43, "Al_to_that_A": 2.43, "over_the_lowest_form_eV": {"r²SCAN": 0.0}}, {"form": "B", "Al": {"neighbours_A": {"Si": [2.59, 2.61, 2.62, 2.62, 2.62, 3.17, 3.18, 3.18, 3.19], "Mo": [2.63, 2.65, 2.66, 2.66, 2.66]}, "next_atom_beyond_those_A": 4.12, "Voronoi_volume_A3": 13.6, "from_the_nearest_Si_site_A": 0.02, "Bader_charge_e": 1.95}, "emptiest_Si_site_before_it_was_emptied": {"neighbours_A": {"Si": [2.58, 2.63, 2.63, 2.63, 2.63, 3.2, 3.2, 3.2, 3.2], "Mo": [2.6, 2.6, 2.6, 2.6, 2.62]}, "next_atom_beyond_those_A": 4.11, "Voronoi_volume_A3": 13.4}, "nearest_atom_to_that_site_now_A": 2.46, "Al_to_that_A": 6.41, "over_the_lowest_form_eV": {"r²SCAN": 0.04}}, {"form": "C", "Al": {"neighbours_A": {"Si": [2.59, 2.61, 2.61, 2.62, 2.65, 3.15, 3.15, 3.2, 3.2], "Mo": [2.61, 2.64, 2.67, 2.67, 2.68]}, "next_atom_beyond_those_A": 4.12, "Voronoi_volume_A3": 13.6, "from_the_nearest_Si_site_A": 0.04, "Bader_charge_e": 1.95}, "emptiest_Si_site_before_it_was_emptied": {"neighbours_A": {"Si": [2.58, 2.63, 2.63, 2.63, 2.63, 3.2, 3.2, 3.2, 3.2], "Mo": [2.6, 2.6, 2.6, 2.6, 2.62]}, "next_atom_beyond_those_A": 4.11, "Voronoi_volume_A3": 13.4}, "nearest_atom_to_that_site_now_A": 2.45, "Al_to_that_A": 4.48, "over_the_lowest_form_eV": {"r²SCAN": 0.06}}, {"form": "D", "Al": {"neighbours_A": {"Si": [2.57, 2.57, 2.57, 2.63, 2.63, 3.17, 3.17, 3.28], "Mo": [2.64, 2.64, 2.65, 2.68, 2.68]}, "next_atom_beyond_those_A": 4.01, "Voronoi_volume_A3": 13.7, "from_the_nearest_Si_site_A": 0.05, "Bader_charge_e": 1.93}, "emptiest_Si_site_before_it_was_emptied": {"neighbours_A": {"Si": [2.58, 2.63, 2.63, 2.63, 2.63, 3.2, 3.2, 3.2, 3.2], "Mo": [2.6, 2.6, 2.6, 2.6, 2.62]}, "next_atom_beyond_those_A": 4.11, "Voronoi_volume_A3": 13.4}, "nearest_atom_to_that_site_now_A": 2.46, "Al_to_that_A": 3.16, "over_the_lowest_form_eV": {"r²SCAN": 0.18}}], "main_hops": [{"hop": 1, "between_forms": ["A", "A"], "atoms_that_move_A": [["Al", 2.23]], "Al_at_the_top": {"neighbours_A": {"Mo": [2.43, 2.43], "Si": [2.58, 2.58, 2.58, 2.58]}, "next_atom_beyond_those_A": 3.23, "Voronoi_volume_A3": 16.6, "Bader_charge_e": 1.91}, "top_over_its_two_ends_eV": {"r²SCAN": [0.51, 0.51]}, "top_over_the_lowest_form_eV": {"r²SCAN": 0.51}}, {"hop": 2, "between_forms": ["A", "D"], "atoms_that_move_A": [["Si", 2.35]], "Si_at_the_top": {"neighbours_A": {"Mo": [2.36, 2.38], "Si": [2.54, 2.58, 2.65], "Al": [2.61]}, "next_atom_beyond_those_A": 3.1, "Voronoi_volume_A3": 16.5, "Bader_charge_e": -0.12}, "top_over_its_two_ends_eV": {"r²SCAN": [0.6, 0.42]}, "top_over_the_lowest_form_eV": {"r²SCAN": 0.6}}], "lowest_route_in_any_direction": {"hops_in_a_repeat": 10, "repeat_A": 4.53, "highest_hop": 2, "migration_barrier_eV": {"r²SCAN": 0.6, "PBEsol": 0.62, "RPBE": 0.56}}}], "at_the_interface": [{"defect": "Al in place of Si, with one Si vacancy", "searched": {"PET-MAD": {"starts": 292, "forms": 312, "paths": 382}, "r²SCAN": {"forms": 94, "paths": 34, "further_tops_looked_at": 18}}, "forms": [{"form": "A", "Al": {"height_A": 0.38, "neighbours_A": {"O": [1.72, 1.79]}, "next_atom_beyond_those_A": 2.63, "Voronoi_volume_A3": 17.0, "from_the_nearest_Si_site_A": 0.23, "Bader_charge_e": 1.96}, "emptiest_Si_site_before_it_was_emptied": {"height_A": -1.81, "neighbours_A": {"Si": [2.5, 2.58, 2.62, 2.8, 2.81, 3.11, 3.17], "Mo": [2.54, 2.54, 2.57, 2.63], "O": [2.86]}, "next_atom_beyond_those_A": 3.69, "Voronoi_volume_A3": 14.6}, "nearest_atom_to_that_site_now_A": 2.48, "Al_to_that_A": 2.72, "over_the_lowest_form_eV": {"r²SCAN": 0.0}}, {"form": "B", "Al": {"height_A": 0.29, "neighbours_A": {"O": [1.71, 1.81]}, "next_atom_beyond_those_A": 2.65, "Voronoi_volume_A3": 18.5, "from_the_nearest_Si_site_A": 0.36, "Bader_charge_e": 1.94}, "emptiest_Si_site_before_it_was_emptied": {"height_A": -1.71, "neighbours_A": {"Si": [2.5, 2.62, 2.63, 2.63, 2.8], "Mo": [2.58, 2.59, 2.6, 2.63]}, "next_atom_beyond_those_A": 3.21, "Voronoi_volume_A3": 15.9}, "nearest_atom_to_that_site_now_A": 2.35, "Al_to_that_A": 2.35, "over_the_lowest_form_eV": {"r²SCAN": 0.01}}, {"form": "C", "Al": {"height_A": -3.94, "neighbours_A": {"Si": [2.58, 2.59, 2.61, 2.63, 2.66, 3.14, 3.2, 3.25], "Mo": [2.64, 2.65, 2.65, 2.67, 2.71]}, "next_atom_beyond_those_A": 3.98, "Voronoi_volume_A3": 13.9, "from_the_nearest_Si_site_A": 0.01, "Bader_charge_e": 1.93}, "emptiest_Si_site_before_it_was_emptied": {"height_A": -1.81, "neighbours_A": {"Si": [2.5, 2.58, 2.62, 2.8, 2.81, 3.11, 3.17], "Mo": [2.54, 2.54, 2.57, 2.63], "O": [2.86]}, "next_atom_beyond_those_A": 3.69, "Voronoi_volume_A3": 14.6}, "nearest_atom_to_that_site_now_A": 2.47, "Al_to_that_A": 3.16, "over_the_lowest_form_eV": {"r²SCAN": 1.22}}, {"form": "D", "Al": {"height_A": -4.01, "neighbours_A": {"Si": [2.53, 2.57, 2.63, 2.74, 2.9, 2.96, 3.2, 3.3], "Mo": [2.62, 2.64, 2.66, 2.67, 2.81]}, "next_atom_beyond_those_A": 4.02, "Voronoi_volume_A3": 14.8, "from_the_nearest_Si_site_A": 0.18, "Bader_charge_e": 1.91}, "emptiest_Si_site_before_it_was_emptied": {"height_A": -3.94, "neighbours_A": {"Mo": [2.58, 2.59, 2.6, 2.61, 2.66], "Si": [2.6, 2.62, 2.63, 2.64, 2.65, 3.15, 3.17, 3.24, 3.27]}, "next_atom_beyond_those_A": 4.0, "Voronoi_volume_A3": 13.5}, "nearest_atom_to_that_site_now_A": 2.29, "Al_to_that_A": 2.44, "over_the_lowest_form_eV": {"r²SCAN": 3.02}}], "main_hops": [{"hop": 1, "between_forms": ["C", "D"], "atoms_that_move_A": [["Si", 2.5], ["Al", 2.42]], "Al_at_the_top": {"height_A": -3.96, "neighbours_A": {"Mo": [2.44, 2.45], "Si": [2.53, 2.58, 2.58, 2.62]}, "next_atom_beyond_those_A": 3.12, "Voronoi_volume_A3": 16.6, "Bader_charge_e": 1.93, "moment_muB": 0.01}, "top_over_its_two_ends_eV": {"r²SCAN": [2.39, 0.59]}, "top_over_the_lowest_form_eV": {"r²SCAN": 3.61}}], "lowest_route_along_[-111]": {"hops_in_a_repeat": 30, "repeat_A": {"[-111]": 6.81, "the normal to [-111]": 11.76}, "highest_hop": 1, "migration_barrier_eV": {"r²SCAN": 3.61, "PBEsol": 3.52, "RPBE": 3.3}}, "lowest_route_along_the_normal_to_[-111]": {"hops_in_a_repeat": 30, "repeat_A": {"[-111]": 6.81, "the normal to [-111]": 11.76}, "highest_hop": 1, "migration_barrier_eV": {"r²SCAN": 3.61, "PBEsol": 3.52, "RPBE": 3.3}}}], "result": {"in the perfect crystal": {"migration_barrier_eV": {"r²SCAN": 0.6, "PBEsol": 0.62, "RPBE": 0.56}}, "along [-111]": {"migration_barrier_eV": {"r²SCAN": 3.61, "PBEsol": 3.52, "RPBE": 3.3}}, "along the normal to [-111]": {"migration_barrier_eV": {"r²SCAN": 3.61, "PBEsol": 3.52, "RPBE": 3.3}}, "segregation_energy_eV_negative_if_bound": {"r²SCAN": -2.04, "PBEsol": -2.02, "RPBE": -1.85}, "easiest_top_over_the_lowest_state_in_the_perfect_crystal_eV": {"r²SCAN": 1.57, "PBEsol": 1.5, "RPBE": 1.45}, "easiest_direction_less_the_perfect_crystal_eV": {"r²SCAN": 3.01, "PBEsol": 2.91, "RPBE": 2.74}, "agreement": "The methods agree on the sign. In r²SCAN, PBEsol and RPBE the migration barrier is higher along the interface. They span 0.27 eV, or 9% of the largest.", "with_the_segregation_energy_counted": {"about": "That difference plus the segregation energy is the change in the activation energy of the flux that this defect carries, while it's dilute and in equilibrium with the perfect crystal. A strongly bound one soon fills its sites, and then gains less. Another defect may carry more.", "easiest_direction_less_the_perfect_crystal_eV": {"r²SCAN": 0.97, "PBEsol": 0.88, "RPBE": 0.89}, "agreement": "The methods agree on the sign. In r²SCAN, PBEsol and RPBE that flux has a higher activation energy along the interface. They span 0.09 eV, or 9% of the largest."}, "log10_rates": {"about": "The common logarithm of (kT/h) exp(−E/kT), per second, with that migration barrier as E. The prefactor is assumed, and entropies and correlation are left out, so it may be off by a few powers of ten. It's for a defect that is already there.", "at_100_C": {"easiest direction": {"r²SCAN": -35.9, "PBEsol": -34.7, "RPBE": -31.7, "spread": 4.2}, "perfect crystal": {"r²SCAN": 4.8, "PBEsol": 4.5, "RPBE": 5.3, "spread": 0.8}}, "at_400_C": {"easiest direction": {"r²SCAN": -13.9, "PBEsol": -13.2, "RPBE": -11.6, "spread": 2.3}, "perfect crystal": {"r²SCAN": 8.7, "PBEsol": 8.5, "RPBE": 9.0, "spread": 0.5}}}}, "structures": {"of": "Al in place of Si, with one Si vacancy, at the interface, relaxed in r²SCAN", "cell_A": [[13.5521, 0.0, 0.0], [6.7438, 11.755, 0.0], [-0.2335, 0.089, 22.9267]], "interface_at_z_A": 11.46, "symbols": "Mo Mo Mo Mo Mo Mo Mo Mo Mo O O O O O O O O O O O O O O Si Si Si Si Si Si Si Si Si Si Si Si Si Si Si Si Si Si Si Si Si Si Si Si Si Mo Mo Mo Mo Mo Mo Mo Mo Mo Mo Mo Mo Mo Mo Mo Mo Mo Mo Mo Mo Mo Mo Mo Mo Mo Mo Mo Mo Mo Mo Mo Mo Mo Mo Mo Mo O O O O O O O O O O O O O O O O O O O O O O O O O O O O O O O O O O O O O O O O O O O O O O O O O O O O O O O O O O O O O O O O O O O O O O Mo Mo Si Si Si Si Si Si Si Si Si Si Si Si Si Si Si Si Si Si Si Si Si Si Si Si Si Si Si Si Si Si Si Si Si Si Si Si Si Si Si Si Si Si Si Si Si Si Si Si Si Si Si Si Si Si Si Si Si Si Si Si Si Si Si Si Si Si Si Si Si Si Si Si Si Si Si Si Si Si Si Si Si Si Si Si Si Si Si Si Si Si Si Si Si Si Si Si Si Si Si Si Si Si Al", "lowest_form_A": [[9.69, 11.63, 0.64], [14.15, 11.67, 0.77], [5.17, 3.84, 0.82], [18.68, 11.58, 0.72], [9.67, 3.85, 0.74], [7.37, 7.8, 0.74], [14.16, 3.92, 0.7], [11.91, 7.84, 0.81], [16.52, 7.82, 0.68], [17.23, 10.8, 21.85], [2.8, 5.29, 21.49], [13.62, 8.91, 21.53], [11.55, 3.5, 20.9], [8.48, 7.14, 22.01], [7.43, 2.56, 21.69], [2.37, 0.24, 21.64], [16.38, 7.92, 21.61], [1.94, 2.75, 22.06], [11.59, 6.01, 21.66], [11.33, 1.36, 22.0], [6.74, 5.06, 21.74], [12.47, 11.17, 21.88], [7.2, 9.37, 21.97], [5.21, 1.28, 0.84], [2.94, 2.71, 0.67], [9.55, 1.26, 0.92], [7.4, 2.48, 0.44], [7.38, 5.06, 0.49], [5.2, 6.38, 0.85], [13.56, 1.62, 1.1], [11.52, 3.01, 22.49], [11.93, 5.32, 0.37], [9.69, 6.48, 0.52], [9.78, 9.14, 0.86], [7.35, 10.4, 0.46], [16.52, 5.21, 0.25], [14.22, 6.48, 0.78], [14.21, 8.98, 0.28], [11.92, 10.47, 0.47], [18.68, 9.07, 0.96], [16.35, 10.42, 0.34], [10.86, 0.27, 20.84], [16.52, 6.66, 20.63], [13.0, 10.16, 20.71], [11.74, 5.02, 20.39], [7.98, 8.31, 20.95], [7.0, 3.8, 20.74], [2.15, 1.63, 20.87], [10.78, 9.74, 3.02], [15.32, 9.73, 3.0], [6.28, 1.89, 3.01], [6.29, 9.73, 3.02], [10.83, 1.87, 2.98], [8.55, 5.83, 2.94], [1.79, 1.88, 2.89], [13.07, 5.84, 2.96], [4.03, 5.83, 3.01], [11.92, 7.77, 5.22], [16.44, 7.77, 5.24], [14.17, 11.69, 5.23], [7.41, 7.76, 5.24], [18.69, 11.68, 5.23], [9.68, 3.86, 5.21], [9.65, 11.7, 5.21], [14.19, 3.85, 5.18], [5.16, 3.86, 5.23], [13.05, 5.82, 7.46], [4.01, 5.83, 7.46], [15.31, 9.75, 7.48], [8.53, 5.78, 7.5], [6.27, 9.7, 7.51], [10.8, 1.93, 7.45], [10.78, 9.72, 7.47], [1.75, 1.88, 7.41], [6.3, 1.89, 7.47], [14.27, 3.82, 9.7], [5.02, 3.8, 9.73], [16.43, 7.84, 9.7], [9.7, 3.85, 9.79], [7.43, 7.71, 9.74], [18.7, 11.7, 9.65], [11.94, 7.75, 9.67], [9.6, 11.72, 9.66], [14.14, 11.72, 9.68], [15.84, 9.62, 12.96], [15.41, 4.93, 13.17], [11.39, 8.14, 13.19], [10.07, 3.68, 11.93], [6.37, 6.66, 12.95], [5.57, 1.2, 12.62], [0.87, 0.03, 12.78], [18.29, 8.76, 12.5], [3.95, 3.28, 12.04], [13.62, 6.93, 12.76], [12.5, 1.97, 12.57], [8.8, 5.87, 12.73], [7.88, 0.26, 13.18], [9.62, 10.17, 12.79], [16.53, 11.35, 14.78], [15.35, 7.02, 14.73], [11.45, 10.31, 14.6], [10.69, 4.86, 14.24], [6.68, 8.85, 14.32], [5.66, 3.36, 14.07], [14.39, 1.91, 14.51], [4.46, 7.32, 14.64], [3.48, 1.76, 14.14], [13.29, 5.28, 14.73], [12.39, 0.15, 14.47], [8.33, 3.64, 14.05], [14.14, 10.1, 14.85], [9.36, 8.54, 14.74], [18.22, 10.58, 16.57], [3.38, 5.77, 16.43], [12.54, 8.98, 16.53], [11.89, 3.9, 16.39], [7.63, 7.43, 16.28], [7.06, 2.33, 16.04], [2.38, 0.67, 16.31], [16.61, 8.43, 16.54], [2.46, 3.31, 16.0], [11.46, 6.52, 16.14], [10.91, 1.42, 16.24], [6.78, 4.95, 15.79], [12.71, 11.67, 16.4], [7.92, 10.08, 16.26], [16.26, 10.33, 18.3], [14.84, 4.86, 17.73], [10.72, 8.09, 18.13], [9.99, 3.13, 18.0], [6.1, 6.28, 17.98], [5.41, 1.79, 18.07], [7.29, 11.74, 18.11], [4.92, 8.71, 18.37], [3.75, 3.88, 18.19], [13.24, 7.02, 18.01], [12.46, 2.09, 18.22], [8.63, 5.4, 17.56], [7.92, 0.75, 17.91], [9.71, 10.57, 18.15], [9.57, 0.62, 19.95], [15.38, 6.71, 19.48], [11.71, 9.83, 19.78], [10.56, 5.32, 19.31], [6.86, 7.79, 19.92], [5.61, 3.5, 20.0], [0.76, 1.68, 20.04], [4.43, 6.66, 19.94], [3.43, 1.95, 19.92], [13.21, 5.13, 19.76], [18.9, 11.82, 19.89], [8.22, 4.06, 19.72], [14.14, 10.83, 19.81], [9.23, 8.93, 20.16], [11.96, 2.5, 10.77], [5.14, 9.12, 10.15], [13.06, 11.02, 2.9], [4.03, 0.56, 2.95], [17.55, 11.03, 2.89], [8.53, 0.55, 3.01], [8.57, 3.2, 2.91], [6.3, 4.48, 2.94], [8.55, 11.04, 2.89], [13.07, 0.48, 3.07], [13.04, 3.3, 2.92], [10.8, 4.5, 2.86], [10.81, 7.13, 2.94], [8.51, 8.41, 2.94], [4.04, 3.23, 2.97], [15.31, 4.53, 2.9], [15.35, 7.15, 2.92], [13.06, 8.46, 2.92], [6.31, 7.12, 2.98], [17.53, 8.42, 3.02], [14.19, 9.09, 5.2], [11.92, 10.38, 5.23], [5.16, 9.08, 5.24], [16.42, 10.37, 5.21], [9.71, 1.26, 5.2], [7.42, 2.55, 5.23], [9.67, 9.08, 5.21], [7.4, 10.37, 5.25], [0.66, 1.26, 5.23], [11.93, 2.56, 5.21], [11.93, 5.16, 5.21], [9.65, 6.45, 5.19], [5.18, 1.25, 5.2], [2.89, 2.55, 5.19], [2.89, 5.16, 5.23], [14.17, 6.47, 5.18], [7.43, 5.16, 5.21], [5.14, 6.46, 5.21], [15.3, 7.14, 7.44], [13.05, 8.43, 7.48], [6.27, 7.11, 7.51], [17.6, 8.46, 7.54], [17.57, 11.05, 7.5], [8.56, 0.61, 7.46], [10.79, 7.11, 7.45], [8.53, 8.4, 7.5], [8.52, 11.03, 7.5], [13.05, 0.6, 7.47], [13.05, 3.19, 7.54], [10.8, 4.48, 7.53], [13.03, 11.05, 7.5], [4.0, 0.61, 7.45], [4.01, 3.19, 7.53], [15.31, 4.46, 7.49], [8.56, 3.21, 7.51], [6.24, 4.48, 7.51], [2.85, 5.28, 9.66], [14.16, 6.46, 9.69], [7.38, 5.07, 9.74], [5.08, 6.44, 9.74], [14.18, 9.14, 9.76], [16.41, 10.48, 9.74], [12.04, 5.04, 9.72], [9.71, 6.43, 9.69], [9.71, 9.08, 9.74], [16.69, 8.7, 11.93], [14.16, 1.3, 9.67], [9.78, 1.28, 9.72], [11.86, 10.36, 9.75], [5.12, 1.18, 9.64], [8.94, 11.36, 11.94], [6.88, 0.52, 11.93], [7.34, 2.54, 9.73], [5.57, 7.9, 13.64], [4.66, 2.42, 13.23], [14.43, 6.0, 13.84], [13.39, 1.04, 13.55], [9.49, 4.46, 13.22], [15.3, 10.77, 13.96], [10.46, 9.29, 13.84], [17.91, 11.76, 15.51], [16.71, 7.12, 15.59], [12.72, 10.27, 15.6], [11.82, 5.14, 15.36], [7.9, 8.73, 15.4], [6.99, 3.57, 14.98], [2.28, 1.9, 15.25], [17.39, 9.51, 17.47], [2.72, 4.45, 17.1], [11.98, 7.63, 17.21], [11.32, 2.64, 17.22], [7.28, 6.0, 16.91], [6.58, 1.22, 17.12], [8.54, 11.21, 17.22], [5.56, 7.37, 19.05], [4.54, 2.76, 19.05], [14.17, 5.94, 18.75], [13.25, 0.96, 19.06], [9.35, 4.47, 18.65], [15.34, 11.5, 18.97], [10.34, 9.37, 19.06], [7.66, 6.7, 11.92], [12.33, 7.55, 12.0], [7.38, 10.36, 9.78], [15.84, 3.92, 11.85]], "top_of_the_easiest_route_A": [[9.69, 11.63, 0.64], [14.15, 11.67, 0.77], [5.17, 3.84, 0.82], [18.68, 11.58, 0.72], [9.67, 3.85, 0.74], [7.37, 7.8, 0.74], [14.16, 3.92, 0.7], [11.91, 7.84, 0.81], [16.52, 7.82, 0.68], [17.23, 10.8, 21.85], [2.8, 5.29, 21.49], [13.62, 8.91, 21.53], [11.55, 3.5, 20.9], [8.48, 7.14, 22.01], [7.43, 2.56, 21.69], [2.37, 0.24, 21.64], [16.38, 7.92, 21.61], [1.94, 2.75, 22.06], [11.59, 6.01, 21.66], [11.33, 1.36, 22.0], [6.74, 5.06, 21.74], [12.47, 11.17, 21.88], [7.2, 9.37, 21.97], [5.21, 1.28, 0.84], [2.94, 2.71, 0.67], [9.55, 1.26, 0.92], [7.4, 2.48, 0.44], [7.38, 5.06, 0.49], [5.2, 6.38, 0.85], [13.56, 1.62, 1.1], [11.52, 3.01, 22.49], [11.93, 5.32, 0.37], [9.69, 6.48, 0.52], [9.78, 9.14, 0.86], [7.35, 10.4, 0.46], [16.52, 5.21, 0.25], [14.22, 6.48, 0.78], [14.21, 8.98, 0.28], [11.92, 10.47, 0.47], [18.68, 9.07, 0.96], [16.35, 10.42, 0.34], [10.86, 0.27, 20.84], [16.52, 6.66, 20.63], [13.0, 10.16, 20.71], [11.74, 5.02, 20.39], [7.98, 8.31, 20.95], [7.0, 3.8, 20.74], [2.15, 1.63, 20.87], [10.79, 9.74, 3.01], [15.32, 9.73, 2.99], [6.29, 1.89, 3.01], [6.3, 9.73, 3.0], [10.83, 1.87, 2.97], [8.55, 5.83, 2.92], [1.8, 1.88, 2.87], [13.07, 5.84, 2.95], [4.03, 5.84, 3.0], [11.93, 7.77, 5.2], [16.45, 7.79, 5.22], [14.18, 11.69, 5.22], [7.43, 7.77, 5.22], [18.68, 11.69, 5.22], [9.69, 3.86, 5.19], [9.65, 11.69, 5.18], [14.2, 3.83, 5.15], [5.17, 3.87, 5.18], [13.02, 5.83, 7.45], [4.09, 5.99, 7.47], [15.31, 9.75, 7.47], [8.55, 5.78, 7.48], [6.28, 9.71, 7.48], [10.82, 1.93, 7.46], [10.8, 9.72, 7.44], [1.69, 1.73, 7.44], [6.35, 1.88, 7.46], [14.31, 3.77, 9.81], [5.11, 3.87, 9.69], [16.45, 7.88, 9.7], [9.73, 3.84, 9.81], [7.45, 7.72, 9.72], [18.7, 11.65, 9.65], [11.97, 7.74, 9.66], [9.59, 11.62, 9.65], [14.12, 11.74, 9.69], [15.8, 9.67, 12.95], [15.37, 4.94, 13.09], [11.38, 8.14, 13.18], [10.03, 3.72, 11.93], [6.33, 6.68, 12.94], [5.44, 1.32, 12.52], [0.87, 0.04, 12.75], [18.26, 8.81, 12.52], [3.65, 3.33, 12.24], [13.62, 6.96, 12.75], [12.52, 1.97, 12.58], [8.76, 5.9, 12.75], [7.69, 0.26, 13.22], [9.62, 10.2, 12.83], [16.49, 11.46, 14.71], [15.34, 6.96, 14.72], [11.49, 10.31, 14.59], [10.63, 4.85, 14.27], [6.68, 8.86, 14.32], [5.58, 3.39, 14.08], [14.37, 1.88, 14.54], [4.44, 7.35, 14.65], [3.48, 1.67, 14.25], [13.26, 5.25, 14.67], [12.38, 0.13, 14.44], [8.25, 3.65, 14.02], [14.18, 10.09, 14.92], [9.38, 8.55, 14.76], [18.15, 10.54, 16.49], [3.39, 5.74, 16.41], [12.53, 8.97, 16.54], [11.9, 3.88, 16.38], [7.63, 7.4, 16.25], [7.02, 2.31, 16.0], [2.34, 0.66, 16.39], [16.56, 8.39, 16.56], [2.44, 3.3, 16.01], [11.47, 6.51, 16.14], [10.92, 1.41, 16.24], [6.74, 4.94, 15.8], [12.69, 11.65, 16.43], [7.9, 10.05, 16.29], [16.25, 10.34, 18.29], [14.83, 4.88, 17.72], [10.71, 8.07, 18.14], [9.99, 3.12, 17.99], [6.1, 6.29, 17.98], [5.4, 1.8, 18.07], [7.26, 11.68, 18.15], [4.91, 8.71, 18.35], [3.74, 3.88, 18.2], [13.23, 7.02, 18.02], [12.47, 2.08, 18.22], [8.63, 5.38, 17.55], [7.92, 0.77, 17.91], [9.7, 10.55, 18.17], [9.57, 0.62, 19.94], [15.38, 6.71, 19.48], [11.72, 9.81, 19.78], [10.56, 5.32, 19.3], [6.86, 7.81, 19.92], [5.6, 3.51, 20.0], [0.76, 1.68, 20.04], [4.43, 6.67, 19.93], [3.43, 1.95, 19.92], [13.21, 5.12, 19.76], [18.9, 11.82, 19.9], [8.22, 4.06, 19.72], [14.14, 10.84, 19.8], [9.24, 8.91, 20.17], [12.05, 2.52, 10.78], [5.14, 9.15, 10.28], [13.07, 11.02, 2.91], [4.03, 0.57, 2.95], [17.55, 11.03, 2.89], [8.53, 0.56, 3.01], [8.57, 3.2, 2.91], [6.29, 4.48, 2.95], [8.55, 11.04, 2.89], [13.07, 0.47, 3.06], [13.05, 3.3, 2.94], [10.81, 4.5, 2.86], [10.82, 7.13, 2.94], [8.52, 8.41, 2.94], [4.04, 3.23, 2.97], [15.32, 4.53, 2.9], [15.35, 7.15, 2.93], [13.06, 8.45, 2.92], [6.31, 7.12, 2.98], [17.54, 8.42, 3.02], [14.2, 9.08, 5.2], [11.93, 10.39, 5.23], [5.16, 9.09, 5.23], [16.43, 10.38, 5.21], [9.71, 1.26, 5.2], [7.42, 2.56, 5.23], [9.68, 9.07, 5.2], [7.4, 10.36, 5.24], [0.66, 1.25, 5.2], [11.94, 2.56, 5.22], [11.95, 5.16, 5.2], [9.66, 6.44, 5.18], [5.16, 1.29, 5.23], [2.9, 2.53, 5.26], [2.9, 5.18, 5.28], [14.2, 6.43, 5.22], [7.43, 5.16, 5.21], [5.16, 6.47, 5.21], [15.33, 7.09, 7.43], [13.06, 8.43, 7.47], [6.31, 7.13, 7.49], [17.61, 8.5, 7.54], [17.58, 11.05, 7.49], [8.56, 0.62, 7.46], [10.82, 7.09, 7.44], [8.55, 8.39, 7.48], [8.52, 10.98, 7.48], [13.03, 0.6, 7.46], [13.14, 3.23, 7.48], [10.82, 4.47, 7.52], [13.04, 11.05, 7.5], [4.01, 0.63, 7.41], [2.92, 2.39, 9.55], [8.56, 3.22, 7.5], [6.19, 4.46, 7.49], [2.92, 5.31, 9.66], [14.21, 6.4, 9.63], [7.42, 5.11, 9.7], [5.13, 6.49, 9.74], [14.18, 9.14, 9.76], [16.4, 10.48, 9.74], [12.05, 5.05, 9.71], [9.72, 6.43, 9.68], [9.74, 9.02, 9.73], [16.63, 8.71, 11.95], [14.14, 1.21, 9.67], [9.81, 1.28, 9.72], [11.86, 10.37, 9.75], [5.11, 1.3, 9.58], [8.95, 11.36, 11.92], [6.77, 0.56, 11.91], [7.36, 2.55, 9.72], [5.55, 7.92, 13.64], [4.54, 2.43, 13.3], [14.38, 6.01, 13.82], [13.4, 1.02, 13.55], [9.44, 4.48, 13.22], [15.24, 10.81, 13.95], [10.47, 9.3, 13.84], [17.88, 11.76, 15.47], [16.7, 7.1, 15.59], [12.73, 10.26, 15.63], [11.79, 5.12, 15.35], [7.9, 8.72, 15.4], [6.93, 3.56, 14.97], [2.25, 1.86, 15.31], [17.35, 9.49, 17.45], [2.71, 4.44, 17.1], [11.97, 7.61, 17.21], [11.32, 2.62, 17.21], [7.27, 5.98, 16.91], [6.57, 1.22, 17.11], [8.51, 11.18, 17.26], [5.56, 7.39, 19.04], [4.54, 2.77, 19.05], [14.17, 5.94, 18.75], [13.24, 0.95, 19.07], [9.35, 4.46, 18.65], [15.34, 11.5, 18.97], [10.35, 9.35, 19.07], [7.63, 6.74, 11.92], [12.32, 7.58, 11.98], [7.38, 10.31, 9.76], [15.69, 3.96, 11.82], [16.41, 3.88, 7.51]]}, "notes_on_the_results": {"doubts": ["For Al in place of Si, with one Si vacancy, at the interface: the final single point at its highest point along [-111] is magnetic, which lowers it by 0.05 eV in r²SCAN, and it wasn't relaxed in that state.", "For Al in place of Si, with one Si vacancy, at the interface: the final single point at its highest point along the normal to [-111] is magnetic, which lowers it by 0.05 eV in r²SCAN, and it wasn't relaxed in that state."]}, "run_times": ["search for forms and paths on the learned potential PET-MAD, 2 runs (259 atoms): 149 to 24,450 s each on 16 vCPUs (AMD EPYC, AMD EPYC 9755).", "force constants on the learned potential PET-MAD, from which DFT's optimiser starts, 23 runs (259 atoms): 92 to 1,807 s each on 8 vCPUs (AMD EPYC, AMD EPYC 9755, Intel Xeon).", "r²SCAN relaxations of forms, paths and saddles in the DFT code, 27 runs (259 atoms): 11 to 484 s each on one H100.", "search for forms and paths on the learned potential PET-MAD, 25 runs (80 to 259 atoms): 2 to 6,112 s each on 8 vCPUs (AMD EPYC, AMD EPYC 9755, Intel Xeon).", "r²SCAN single point, with a search for lower electronic states, in the DFT code, 8 runs (259 to 432 atoms): 56 to 115 s each on one H100.", "PBEsol stresses of the perfect crystal, for its lattice, in the DFT code (3 atoms): 20 s on 16 vCPUs (AMD EPYC).", "PBEsol single point, with a search for lower electronic states, in the DFT code, 5 runs (259 to 432 atoms): 22 to 44 s each on one H100.", "RPBE stresses of the perfect crystal, for its lattice, in the DFT code (3 atoms): 19 s on 16 vCPUs (AMD EPYC).", "RPBE single point, with a search for lower electronic states, in the DFT code, 5 runs (259 to 432 atoms): 21 to 53 s each on one H100.", "PBEsol single point, with a search for lower electronic states, in the DFT code (260 atoms): 483 s on 32 vCPUs (Intel Xeon).", "RPBE single point, with a search for lower electronic states, in the DFT code (260 atoms): 374 s on 32 vCPUs (AMD EPYC).", "r²SCAN relaxations of forms, paths and saddles in the DFT code, 8 runs (80 atoms): 165 to 455 s each on 8 vCPUs (AMD EPYC 9755).", "r²SCAN single point, with a search for lower electronic states, in the DFT code, 9 runs (80 to 81 atoms): 231 to 612 s each on 8 vCPUs (AMD EPYC, AMD EPYC 9755).", "PBEsol single point, with a search for lower electronic states, in the DFT code, 6 runs (80 to 81 atoms): 78 to 253 s each on 8 vCPUs (AMD EPYC, AMD EPYC 9755).", "RPBE single point, with a search for lower electronic states, in the DFT code, 6 runs (80 to 81 atoms): 99 to 334 s each on 8 vCPUs (AMD EPYC, AMD EPYC 9755).", "r²SCAN relaxation (80 atoms): 84 s on 8 vCPUs (AMD EPYC 9755).", "rev-vdW-DF2 stresses of the perfect crystal, for its lattice, in the DFT code (3 atoms): 36 s on 16 vCPUs (Intel Xeon).", "rev-vdW-DF2 single point, with a search for lower electronic states, in the DFT code, 2 runs (80 to 81 atoms): 112 to 160 s each on 8 vCPUs (AMD EPYC, AMD EPYC 9755).", "r²SCAN relaxation (431 atoms): 20 s on one H100.", "rev-vdW-DF2 single point, with a search for lower electronic states, in the DFT code, 2 runs (431 to 432 atoms): 23 to 34 s each on one H100."]}